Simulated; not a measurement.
{"material": "amorphous Si₆₅Zn₃₅ oxide", "family": "silicate glasses and oxynitrides", "design": {"base": "Si", "second": "Zn", "second_percent": 35, "third": null, "third_percent": 0, "fourth": null, "fourth_percent": 0, "nitrogen": 0}, "nominal_atomic_percent": {"O": 62.26, "Si": 24.53, "Zn": 13.21}, "method": "One cell of this glass, which learned potentials quenched from the melt and DFT then relaxed. One cell's values scatter about the glass's. Springs kept the hot anions from pairing. So fast a quench leaves more disorder than a real glass has, and the composition may really crystallise or unmix. VASP then calculated the cells in r²SCAN+rVV10 at one k-point, without spin. A cell counts as relaxed if no force is over 0.15 eV/Å. A learned potential proposes how the ions follow a strain or a field, and directions in which it slides are pinned. That can leave one cell's modulus a fifth too high. The moduli are Voigt's averages, an upper bound. Neighbours are counted within 1.32 times the cation's usual distance to its three nearest anions, and their means are over the cations. The mean bond length averages each kind of bond's median. The formation energy is from the elements' crystals and molecules, whose runs had their own cutoff and k-meshes, with no correction. The electrons' responses are plain r²SCAN's. The spectrum is of independent electrons on a finer mesh, with the empty bands raised by HSE06's shift. Tauc's line is fitted where α is 30,000 to 200,000 per cm, and no gap is given where it ends well below the cells' lowest transitions. The index is at 633 nm, from ε∞ in a finite field, with that spectrum's dispersion.", "check_against_measurements": {"summary": "Against measurements on dense films and bulk glasses of oxides and oxynitrides, this method's mean error, and its root-mean-square error in a change, were: density 1% low and 5% (45 cases); Young's modulus 18% low and 21% (29 cases); index 1% high and 3% (34 cases); dielectric constant κ 3% low and 37% (76 cases); Tauc gap 13% low and 23% (31 cases, and 1 with no value). Over amorphous materials of all sorts, they were 1% high and 2% for 50 bond lengths, and 1% high and 13% for 53 coordination numbers. No formation energy or thermal conductivity was compared.", "properties": {"density": {"bar": "met", "least_change_taken_as_resolved": "12%"}, "Young's modulus": {"bar": "missed, with an error in a change of 21% (23% among films), against a bar of 11% and 64% for predicting no change", "least_change_taken_as_resolved": "26%"}, "refractive index": {"bar": "missed, with an error in a change of 4.1% among films, against a bar of 3.5% and 19% for predicting no change", "least_change_taken_as_resolved": "7%"}, "dielectric constant κ": {"bar": "missed, with an error in a change of 37% (45% among films), against a bar of 15% and 90% for predicting no change", "least_change_taken_as_resolved": "57%"}, "Tauc gap": {"bar": "missed, with an error in a change of 23%, against a bar of 9% and 39% for predicting no change", "least_change_taken_as_resolved": "26%"}, "mean bond length": {"bar": "missed, with an error in a change of 2.7% among films, against a bar of 2% and 22% for predicting no change", "least_change_taken_as_resolved": "4%"}, "mean coordination number": {"bar": "missed, with an error in a change of 13% (15% among films), against a bar of 10% and 69% for predicting no change", "least_change_taken_as_resolved": "17%"}}}, "atoms_in_the_cell": {"O": 61, "Si": 24, "Zn": 13}, "density_g_per_cm3": 3.126, "youngs_modulus_gpa": 70.747, "mean_coordination": 3.973, "mean_bond_length_angstrom": 1.743, "formation_energy_ev_per_atom": -2.599, "static_dielectric_constant": 6.234, "refractive_index": 1.593, "bulk_modulus_gpa": 49.467, "shear_modulus_gpa": 28.038, "electronic_dielectric_constant": 2.501, "hse06_gap_between_levels_at_gamma_ev": 5.054, "failures": [], "structure_from_the_learned_potential": {"cubic_cell_side_angstrom": 11.065, "positions_angstrom": {"O": [[9.355, 9.032, 8.824], [3.642, 8.783, 10.19], [8.36, 8.689, 0.858], [7.618, 5.107, 9.839], [9.199, 2.031, 6.149], [1.061, 4.055, 7.832], [9.537, 4.589, 5.16], [1.48, 4.684, 10.416], [0.22, 9.834, 7.403], [10.917, 0.417, 3.285], [7.117, 3.411, 1.593], [1.103, 2.141, 9.61], [10.799, 7.315, 6.401], [8.03, 2.78, 3.911], [4.466, 4.23, 4.242], [6.815, 0.935, 2.213], [3.496, 6.769, 8.6], [2.458, 2.688, 3.578], [7.117, 10.793, 10.519], [2.078, 4.614, 1.926], [0.583, 1.304, 0.942], [3.165, 7.472, 3.636], [4.353, 9.993, 4.165], [3.283, 6.357, 0.187], [10.156, 3.92, 9.81], [5.603, 6.959, 10.106], [6.97, 8.703, 5.131], [4.998, 0.499, 8.932], [0.263, 9.426, 4.854], [6.733, 0.11, 4.607], [3.012, 9.332, 1.607], [7.319, 3.795, 6.285], [4.903, 7.494, 6.317], [6.986, 6.306, 1.098], [1.251, 4.921, 4.44], [6.343, 8.599, 2.309], [8.538, 10.51, 6.275], [7.409, 7.243, 7.244], [9.406, 0.594, 8.307], [4.494, 2.613, 7.214], [11.016, 8.953, 2.323], [0.031, 3.075, 2.858], [4.806, 10.753, 0.411], [5.802, 2.052, 10.778], [4.804, 0.143, 6.379], [9.704, 6.508, 10.645], [2.414, 0.039, 10.652], [8.748, 7.062, 2.778], [0.948, 6.777, 1.159], [9.365, 5.605, 8.088], [5.441, 5.243, 7.543], [0.003, 10.749, 9.944], [4.502, 2.889, 1.896], [5.376, 4.538, 0.034], [6.71, 6.12, 4.898], [9.214, 1.759, 1.749], [6.934, 1.312, 7.417], [2.154, 8.35, 6.431], [4.726, 1.626, 4.216], [8.911, 9.876, 3.733], [3.158, 5.418, 6.401]], "Si": [[0.658, 3.705, 9.398], [8.544, 3.294, 5.364], [4.235, 6.27, 7.265], [1.389, 3.865, 3.214], [10.74, 1.622, 2.223], [7.794, 2.167, 2.411], [3.979, 7.217, 10.07], [6.535, 7.359, 5.896], [5.129, 0.185, 4.784], [8.458, 0.891, 7.038], [1.898, 5.593, 0.629], [3.391, 9.982, 0.193], [1.007, 0.809, 10.544], [7.815, 10.04, 4.912], [10.314, 10.334, 8.575], [10.551, 9.914, 3.53], [5.692, 3.175, 0.85], [0.625, 8.705, 6.274], [6.415, 5.718, 10.788], [5.709, 0.503, 10.389], [7.558, 7.622, 1.828], [5.29, 1.208, 7.505], [4.064, 2.865, 3.449], [9.304, 5.323, 9.697]], "Zn": [[4.49, 8.639, 2.712], [9.301, 7.506, 7.618], [7.078, 10.318, 1.533], [10.185, 7.478, 1.175], [3.11, 5.74, 4.441], [8.095, 9.252, 10.134], [2.866, 3.645, 7.304], [7.41, 5.232, 7.654], [3.493, 8.716, 5.276], [5.477, 4.065, 5.873], [1.716, 8.083, 2.416], [0.119, 5.31, 6.136], [8.465, 5.864, 4.178]]}}, "structure_relaxed_by_dft": {"cubic_cell_side_angstrom": 10.992, "positions_angstrom": {"O": [[9.319, 8.908, 8.799], [3.651, 8.752, 10.073], [8.296, 8.565, 0.903], [7.529, 5.004, 9.798], [9.151, 1.979, 6.168], [1.041, 4.061, 7.744], [9.541, 4.517, 5.204], [1.498, 4.665, 10.306], [0.22, 9.77, 7.362], [10.832, 0.458, 3.267], [7.003, 3.382, 1.619], [1.092, 2.126, 9.494], [10.735, 7.25, 6.357], [8.064, 2.749, 3.873], [4.407, 4.338, 4.017], [6.763, 0.902, 2.229], [3.472, 6.694, 8.53], [2.405, 2.7, 3.591], [7.176, 10.662, 10.512], [2.091, 4.579, 1.887], [0.63, 1.316, 0.928], [3.119, 7.515, 3.595], [4.307, 10.053, 4.085], [3.278, 6.35, 0.189], [10.087, 3.877, 9.774], [5.593, 6.902, 10.034], [6.9, 8.664, 5.088], [5.045, 0.284, 8.912], [0.258, 9.362, 4.814], [6.705, 0.184, 4.635], [2.949, 9.298, 1.552], [7.255, 3.743, 6.2], [4.83, 7.454, 6.217], [6.9, 6.204, 1.147], [1.178, 4.969, 4.349], [6.298, 8.509, 2.361], [8.473, 10.404, 6.295], [7.322, 7.179, 7.21], [9.335, 0.559, 8.339], [4.366, 2.504, 7.448], [10.909, 8.934, 2.276], [10.981, 3.102, 2.785], [4.845, 10.629, 0.471], [5.815, 1.99, 10.671], [4.751, 0.148, 6.354], [9.567, 6.472, 10.568], [2.494, 0.12, 10.534], [8.708, 6.97, 2.812], [0.921, 6.728, 1.128], [9.258, 5.518, 8.029], [5.351, 5.184, 7.336], [0.067, 10.631, 9.915], [4.401, 2.75, 1.829], [5.274, 4.469, 0.025], [6.688, 6.098, 4.83], [9.138, 1.739, 1.661], [6.875, 1.303, 7.433], [2.162, 8.297, 6.386], [4.737, 1.765, 4.271], [8.831, 9.844, 3.714], [3.03, 5.391, 6.309]], "Si": [[0.651, 3.688, 9.309], [8.531, 3.231, 5.351], [4.137, 6.228, 7.147], [1.348, 3.874, 3.17], [10.659, 1.634, 2.168], [7.742, 2.141, 2.39], [3.971, 7.183, 9.98], [6.468, 7.332, 5.858], [5.096, 0.281, 4.772], [8.387, 0.859, 7.069], [1.9, 5.566, 0.601], [3.404, 9.943, 0.162], [1.048, 0.815, 10.455], [7.751, 10.004, 4.911], [10.257, 10.227, 8.568], [10.471, 9.881, 3.502], [5.612, 3.096, 0.821], [0.626, 8.645, 6.236], [6.342, 5.637, 10.75], [5.758, 0.417, 10.354], [7.486, 7.508, 1.887], [5.223, 1.154, 7.549], [4.002, 2.886, 3.389], [9.205, 5.256, 9.641]], "Zn": [[4.447, 8.661, 2.656], [9.226, 7.419, 7.556], [7.14, 10.214, 1.586], [10.103, 7.435, 1.157], [3.009, 5.785, 4.355], [8.02, 9.047, 10.084], [2.899, 3.618, 7.278], [7.294, 5.128, 7.637], [3.457, 8.778, 5.21], [5.644, 4.392, 5.445], [1.673, 8.064, 2.373], [0.217, 5.241, 6.178], [8.54, 5.802, 4.231]]}}, "run_times": ["melt and quench on the learned potential PET-MAD-S 1.6 (with VASP's single points, to correct its pressure), 6 runs (98 to 101 atoms): 3,765 to 8,318 s each on 4 vCPUs (AMD EPYC, Intel Xeon).", "r²SCAN+rVV10 relaxation in VASP, 6 runs (98 to 101 atoms): 689 to 4,106 s each on 16 vCPUs (AMD EPYC, Intel Xeon).", "r²SCAN response to a field in VASP, 4 runs (98 to 101 atoms): 1,002 to 2,077 s each on 16 vCPUs (AMD EPYC, Intel Xeon).", "r²SCAN+rVV10 force constants in VASP, 4 runs (98 to 101 atoms): 1,300 to 1,923 s each on 16 vCPUs (AMD EPYC).", "r²SCAN+rVV10 elastic constants in VASP, 6 runs (98 to 101 atoms): 1,594 to 3,095 s each on 16 vCPUs (AMD EPYC, Intel Xeon).", "HSE06 levels in VASP, 4 runs (98 to 101 atoms): 125 to 231 s each on 16 vCPUs (AMD EPYC, Intel Xeon).", "r²SCAN optical spectrum in VASP, 4 runs (98 to 101 atoms): 393 to 773 s each on 16 vCPUs (AMD EPYC, Intel Xeon).", "r²SCAN response to a field in VASP (again, by damped steps, as the Born charges had missed their sum rule), 2 runs (98 atoms): 1,152 to 1,429 s each on 16 vCPUs (Intel Xeon)."]}